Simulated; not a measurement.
{"formula": "MgMn3Fe3P4", "space_group": "P-6m2", "property": "magnetocrystalline anisotropy and orbital moments", "method": {"name": "r²SCAN with spin–orbit coupling, in the projected form, by second variation, summed by tetrahedra, without the spins' canting", "program": "dft", "known_error": "On 20 ferromagnetic metals in our tests, given their measured structures and orders, it had the measured easy direction for 16 and the anisotropy constant within a factor of two for 10, but another order can reverse its sign. r²SCAN has no unique form for spins that can tilt. On 60 random magnets with small cells, in the DFT code but with smearing, older PAW data and coarser k-meshes, the spin–orbit part in its multicollinear form, which we trust less, differed from the projected form's by a median of 21%, and had the other sign for 6."}, "notes": ["The anisotropy is for 0 K, and includes the dipolar energy. We haven't tested the orbital moments against measurements.", "An element's sites are numbered as they come in the structure.", "The remaining notes are on the crystal's structure and ground state.", "r²SCAN puts the magnetic metals Cr, Fe and Co too low in energy beside many of their compounds, so one that has been made can seem unstable, most of all where that element is among its competing phases.", "A non-collinear magnetic order, of which none was calculated, may be lower.", "r²SCAN can give a metal moments that are too large, or that the real one lacks, and can choose the wrong order."], "caution": "The crystal's structure or ground state is in some doubt; see the notes after the results.", "structure": {"cell": {"a": 6.949, "c": 3.345}, "sites": [["Mg", "1a", 0, 0, 0], ["Mn", "3k", 0.2018, 0.7982, 0.5], ["Fe", "3j", 0.533, 0.467, 0], ["P", "1c", "1/3", "2/3", 0], ["P", "3k", 0.8211, 0.1789, 0.5]], "relaxed_in": "r²SCAN", "starting_structure": "a calculated one from the Open Quantum Materials Database"}, "values": {"anisotropy_constant_MJ_per_m3": 0.88, "anisotropy_energy_meV_per_magnetic_atom": 0.13, "easy_axis": "c", "direction_is_clear_of_the_k_point_error": true, "orbital_moments_μB": {"spins along c": {"Mn": 0.022, "Fe": 0.054, "P1": -0.002}, "spins along [120]": {"Mn": 0.022, "Fe": 0.039, "P1": -0.002}}}, "ground_state": {"method": "r²SCAN", "program": "dft", "energy_above_hull_meV_per_atom": 134, "magnetic_order": "antiferromagnetic"}, "notes_on_the_results": {"notes": ["In the calculated order, spins are parallel out to 2.74 Å, and opposed in 2/3 of the Fe–Fe pairs at 2.79 Å and in none at 3.34 Å. The real crystal's pattern can be another.", "Spin–orbit coupling is added to the collinear state by second variation. In r²SCAN the spin moments within atomic spheres are Mn ±2.61 and ±2.51; Fe ±2.59 and ±2.41; P1 ±0.12; P2 ±0.09 and 0.00 μB. The magnetic atoms are taken to be those of Mn and Fe.", "The easiest direction is c. Spins along [120] cost 0.128 meV per magnetic atom more, and along a, the hardest, 0.130. The barrier between the first two is K = 0.88 MJ/m³, to within about 0.01 from the k-points and how they are summed. The order has less symmetry than the crystal, and this is for the domain whose spins are reversed by the shortest step along [110] and kept by that along a.", "In meV per magnetic atom, the energy along [120] less that along c is made of +0.045 from spin–orbit coupling in second variation with smearing, −0.003 from removing the smearing and +0.086 from the dipolar fields between the atoms (without a sample's shape). Half the change in each element's spin–orbit energy is Mg +0.000, Mn +0.028, Fe +0.019, P −0.003. That splits what two elements cause together equally between them, and would add up to the first part if second order were exact.", "Orbital moments are means over a site's atoms, projected on orthogonalised (Löwdin) atomic orbitals, in second variation, and positive where parallel to the atom's spin.", "The dipolar part is summed over the spin density of the run without spin–orbit coupling. It leaves out each atom's field on itself, taking an atom to be all the points that lie nearest to it. With touching spheres as the atoms, it would be +0.087 meV per magnetic atom, in place of +0.086.", "In its projected form, r²SCAN sees the spin density only along the direction that is being tested, so a tilt of the spins away from that direction has no exchange field. Symmetry lets the spins cant when they lie along some of these directions. The projected form leaves out the energy of that canting, which can exceed the whole anisotropy, and reverse its sign.", "The finest k-mesh has 1,296 points. The directions' energies are summed on it by tetrahedra, which have no smearing but converge more slowly with the k-mesh. The density, the spin and orbital moments and the elements' shares have a Gaussian smearing of 0.1 eV. The PAW data and the cutoff, of 561 eV, are the defaults of the DFT code.", "The remaining notes are on the crystal's structure and ground state.", "In its magnetic order, a distortion shifts atoms by up to 0.03 Å, which is averaged out in the structure that is given."]}, "run_times": {"this_property": ["r²SCAN single point (22 atoms, 162 k-points, spin-polarised): 45 s on 8 vCPUs (Intel Xeon).", "NumPy and SciPy, dipolar sum over the spin density: 8 s on 8 vCPUs (Intel Xeon).", "r²SCAN single point with force-theorem magnetic anisotropy, continued from the converged state (22 atoms, 162 k-points, 1,296-point k-mesh for the non-self-consistent bands, spin-polarised): 12 min on 8 vCPUs (Intel Xeon).", "Together these used 99 vCPU-minutes."]}}